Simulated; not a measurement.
{"formula": "Tl4PbTe3", "space_group": "I4/mcm", "property": "the gap in a hybrid whose exact exchange follows the crystal's screening at every distance", "method": {"name": "a range-separated dielectric-dependent hybrid, starting from the crystal as relaxed in r²SCAN+rVV10", "program": "dft", "run_in": "DD-RSH-CAM", "by_quantity": ["band gap: DD-RSH-CAM; without spin–orbit coupling, which may invert its bands"], "in_general": "DD-RSH-CAM (Chen et al., 2018, Phys. Rev. Materials 2, 073803) has full exact exchange at short range, and at long range a share 1/ε∞, by r²SCAN. Elements beyond Ni bring spin–orbit coupling, except beside some lanthanides. Zero-point motion is omitted. On 37 semiconductors without O or Cu, at measured cells, its mean error was 0.16 eV, and plain HSE06's 0.22. Many oxides' gaps are 0.5 to 1 eV too wide. The DFT code gives the permittivity, the screening and the levels. Our own scripts fit the range, and find the band edges, taking levels between the k-mesh's points from a like hybrid of shorter range."}, "caution": "Some of these results are doubtful; see the notes after them.", "structure": {"cell": {"a": 8.87, "c": 13.137}, "sites": [["Tl", "16l", 0.146, 0.646, 0.1605], ["Pb", "4c", 0, 0, 0], ["Te", "4a", 0, 0, 0.25], ["Te", "8h", 0.3356, 0.8356, 0]], "relaxed_in": "r²SCAN+rVV10", "starting_structure": "a measured one from the Crystallography Open Database"}, "values": {"band_gap_by_DD-RSH-CAM_in_eV": null, "excess_of_the_least_direct_gap_over_the_band_gap_by_DD-RSH-CAM_in_eV": null, "electronic_permittivity_by_r²SCAN": 19.08, "inverse_range_of_the_screening_in_Å⁻¹": 1.16}, "notes_on_the_results": {"notes": ["The DFT code calculated the crystal as relaxed in r²SCAN+rVV10, with no atom moved, and made its orbitals self-consistent in the dielectric-dependent hybrid DD-RSH-CAM. Here its share of exact exchange falls from 100% at short range to 5.2% at long range, and the rest is PBE's. The share is half way down when two electrons are 0.41 Å apart.", "The share at long range is the inverse of the electronic permittivity, which by perturbation theory in r²SCAN is 19.1, the mean of the principal values 19.0, 19.0 and 19.3.", "The inverse range, μ = 1.16 Å⁻¹, is fitted to the screening, as calculated at 1178 wavevectors in the random-phase approximation on r²SCAN's bands.", "Band gap in DD-RSH-CAM, without spin–orbit coupling: 0.19 eV, direct, at Γ.", "The gap with the coupling isn't given. The coupling leaves r²SCAN with a gap of only 0.08 eV, so this calculation can't rule out that it inverts the bands, which this hybrid would misjudge."]}, "run_times": {"this_calculation": ["r²SCAN DFPT permittivity and Born charges with their ground state (16 atoms, 75 k-points, further k-points of its own for the field's response): 1.8 min on 16 vCPUs (AMD EPYC).", "RPA@r²SCAN dielectric matrix at one q-point with its ground state (16 atoms, 1 k-point, 2,156 empty bands, 100 eV screening cutoff): 38 s on 16 vCPUs (AMD EPYC).", "DD-RSH-CAM single point (16 atoms, 3×3×3 k-mesh): 83 s on 16 vCPUs (AMD EPYC).", "DD-RSH-CAM's screened stand-in single point with band energies (16 atoms, 3×3×3 k-mesh, bands at 3 k-points): 2.6 min on 16 vCPUs (AMD EPYC).", "r²SCAN+SOC single point with band energies (16 atoms, 3×3×3 k-mesh, with a search for the band edges over many further k-points): 21 s on 16 vCPUs (AMD EPYC).", "Together these used 1.8 vCPU-hours."]}}